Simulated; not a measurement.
{"formula": "NaZnInF4", "space_group": "P2_1/m", "property": "refractive index and optical absorption", "method": {"name": "r²SCAN by independent particles, moved to HSE06's gap, without excitons, local fields, phonons or spin–orbit coupling", "program": "dft", "known_error": "In our tests on 54 crystals with direct gaps over 1.2 eV, it missed the refractive index measured below the gap by 3% on average, while Abbe numbers were about a quarter too high, and absorption near the edge was often only half the measured."}, "notes": ["The onsets rest on HSE06's gap, which is too narrow in such halides, and leave out excitons, which lower a real edge and so take back part of that error. In our tests on five, that gap lay from 1.5 eV under the measured edge of absorption to 0.3 above it.", "Coordinates of k are in the reciprocal axes of the conventional cell.", "The remaining notes are on the crystal's structure and ground state.", "The gap of a halide in r²SCAN is typically 25 to 35% too narrow, by our tests."], "structure": {"cell": {"a": 5.039, "b": 5.346, "c": 7.745, "beta": 95.01}, "sites": [["Na", "2e", 0.2179, 0.25, 0.4756], ["Zn", "2e", 0.7176, 0.25, 0.1379], ["In", "2e", 0.8102, 0.25, 0.8229], ["F", "2e", 0.3628, 0.25, 0.2034], ["F", "2e", 0.6441, 0.25, 0.5754], ["F", "4f", 0.1009, 0.0068, 0.7142]], "relaxed_in": "r²SCAN", "starting_structure": "a calculated one from the Alexandria database"}, "values": {"refractive_index_at_long_wavelengths": 1.68, "electronic_permittivity": 2.83, "refractive_index_at_589_nm": 1.72, "refractive_index_at_589_nm_by_polarisation": {"at 18° from a": 1.71, "along b": 1.71, "at 13° from c": 1.76}, "birefringence_at_long_wavelengths": 0.047, "birefringence_at_589_nm": 0.048, "abbe_number": 22, "onset_of_direct_absorption_at_1_per_μm_eV": 4.59, "onset_above_band_gap_eV": 0.21, "onset_of_direct_absorption_at_10_per_μm_eV": 4.93, "direct_absorption_at_589_nm_per_μm": 0, "efficiency_of_an_ideal_solar_cell_0.5_μm_thick_by_direct_absorption_percent": 0.0}, "ground_state": {"method": "r²SCAN", "program": "dft", "energy_above_hull_meV_per_atom": 43, "magnetic_order": "none"}, "notes_on_the_results": {"notes": ["Every transition is moved up by 0.70 eV, which makes the least direct gap 4.49 eV, as in HSE06. The band gap in HSE06 is 4.38 eV, and without phonons nothing is absorbed between the two.", "The transition across r²SCAN's least direct gap, at the zone-boundary point k = (0, 0, 0.5), is forbidden or nearly so: its Kane energy 2|p|²/m is under 0.01 eV. The first transition at that point whose mean Kane energy is 1 eV or more lies 0.83 eV higher.", "Some polarisation reaches 1 per μm at 4.54 eV, and at 4.84 eV all of them do, a spread of 0.30 eV. The first polarisation lies along b and the last nearly perpendicular to the ab plane, 90° apart.", "Up to 11 eV, the mean ε₂, smoothed by 0.1 eV, has peaks of 3.5 at 6.0 eV, 3.4 at 6.9 eV and 1.9 at 8.8 eV."]}, "run_times": {"this_property": ["HSE06 single point with band energies (14 atoms, 30 k-points, bands at 6 k-points): 14 s on 16 vCPUs (AMD EPYC).", "r²SCAN single point with independent-particle optics (14 atoms, 90 k-points, 45-point k-mesh for the optics, 107 bands, k·p interpolation between the k-points): 66 s on 4 vCPUs (Intel Xeon).", "r²SCAN single point with independent-particle optics (14 atoms, 90 k-points, 1 k-point for the optics, 26 empty bands): 43 s on 4 vCPUs (Intel Xeon).", "Together these used 11 vCPU-minutes."]}}